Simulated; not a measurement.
{"formula": "Cu2ZrTeSeS", "space_group": "C2/m", "property": "band gap under pressure", "method": {"name": "r²SCAN, from cells of slightly less and more volume with the shape and atoms relaxed, at 0 K", "program": "dft", "known_error": "In our tests of r²SCAN on nine mostly stiff crystals without moments, the gap's dE/d ln V was on average 1.0 eV from the measured one and its dE/dP 7 meV per GPa, though a soft crystal's error per GPa can be many times that."}, "notes": ["The slopes leave out spin–orbit coupling, which can change them.", "The remaining notes are on the crystal's structure and ground state.", "r²SCAN puts Cu's and Ag's filled d levels too high, so such a compound's gap is typically 0.6 to 1.1 eV too narrow, and can close."], "values": {"gap_slope_with_pressure_meV_per_GPa": -75.9, "gap_slope_with_log_volume_eV": 2.8, "least_direct_gap_slope_with_log_volume_eV": 1.53, "hydrostatic_bulk_modulus_GPa": 36.9}, "structure": {"cell": {"a": 19.97, "b": 3.934, "c": 7.288, "beta": 103.36}, "sites": [["Cu", "4i", 0.0506, 0, 0.155], ["Cu", "4i", 0.2888, 0, 0.5803], ["Zr", "4i", 0.3604, 0, 0.9678], ["Te", "4i", 0.252, 0, 0.2197], ["Se", "4i", 0.0719, 0, 0.8276], ["S", "4i", 0.4068, 0, 0.6901]], "relaxed_in": "r²SCAN", "starting_structure": "a calculated one from the Open Quantum Materials Database"}, "ground_state": {"method": "r²SCAN", "program": "dft", "energy_above_hull_meV_per_atom": 44, "band_gap_eV": 0.18, "band_gap_with_spin_orbit_eV": 0.14, "magnetic_order": "none"}, "notes_on_the_results": {"notes": ["With 1% less and more volume (steps of 0.01 in ln V), and the shape and atoms relaxed, the pressure changes by +0.38 and −0.36 GPa, which is a bulk modulus of 36.9 GPa. Each 1% of volume changes a by 0.24%, b by 0.16% and c by 0.67%, and the angles too.", "The r²SCAN gap changes by −28 meV when squeezed and by +28 meV when stretched, so dE/d ln V is 2.80 eV and dE/dP is −75.9 meV per GPa.", "The least direct gap changes by −17 meV when squeezed and by +13 meV when stretched, so its dE/d ln V is 1.53 eV and its dE/dP is −41.4 meV per GPa."]}, "run_times": {"this_property": ["r²SCAN relaxation in a fixed cell, 7 runs (12 atoms, 150 k-points): from 9 s (1 step) to 82 s (5 steps) on 16 vCPUs (Intel Xeon), summing to 4.3 min.", "r²SCAN single point with band energies, 3 runs (12 atoms, 96 k-points): from 19 s (bands at 158 k-points) to 47 s (bands at 140 k-points) on 16 vCPUs (Intel Xeon), summing to 88 s.", "Together these used 92 vCPU-minutes."]}}